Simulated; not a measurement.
{"reaction": "Mo(CO)3 → Mo(CO)2 + CO", "what": "Loss of CO from tricarbonylmolybdenum as a neutral molecule, in the gas", "ligands": {"CO": "carbonyl"}, "about": "Each species is calculated as one uncharged molecule in vacuum, in its lowest form found, whatever its form in a real solid, liquid or vapour. Molecules are chosen to fill series, and some have never been made.", "series": ["Loss of CO from M(CO)3 as a neutral molecule, in the gas", "Loss of CO from Mo(CO)ₙ as a neutral molecule, in the gas"], "method": {"program": "The DFT code, in Gaussian basis sets, with all electrons and scalar relativity (X2C).", "structures": "Shapes, conformers and spins were searched with the learned potential OrbMol-v2. The lowest few of each spin were then relaxed in PBE0-D3(BJ), which also gave the harmonic vibrations. That used x2c-TZVPPall on C and H, and the energies' basis on other atoms.", "energies": "Single points on those structures, each with a search for lower electronic states, in x2c-TZVPPall (quadruple zeta from K on) with added diffuse functions, and with no counterpoise correction. Open shells are unrestricted, and so is a singlet where that lowers it. Each species has the spin that is lowest in ωB97M-V, which is the main method. ωB97M(2) is a double hybrid. Its second-order term can fail badly for a partly filled d shell, above all in the first row.", "CCSD(T)": "On restricted Hartree–Fock orbitals, in x2c-TZVPPall, plus MP2's change on going to x2c-QZVPPall with added diffuse functions. Hf to Hg instead have cc-pwCVTZ-PP and cc-pwCVQZ-PP, with core potentials. The valence is correlated, with any shells just under it, and the rest is frozen. It isn't extrapolated to a complete basis.", "thermal_terms": "An ideal gas at 1 bar, of rigid rotors with PBE0-D3(BJ)'s unscaled harmonic vibrations. The entropy of modes under about 100 cm⁻¹ is damped by Grimme's formula. Only one conformer counts, so entropies and free energies of floppy molecules are rough. All the methods share these terms, and the spin–orbit shift.", "charges_and_bond_orders": "Intrinsic charges and spin populations come from the DFT code's own form of intrinsic atomic orbitals, and bond orders are Wiberg–Mayer indices in similar orbitals.", "spin_orbit_coupling": "Its shift is that of self-consistent two-component PBE0, in a triple-zeta basis with spin–orbit core potentials on heavy atoms. A light degenerate radical has its first-order lowering instead, and a free F, Cl or Br atom has its hydride's shift plus that lowering (an atom's from the DFT code's built-in PBE atom)."}, "check_against_measurements": "On 25 measured binding enthalpies of neutral ligands (mostly CO on transition metals, and amines and ethers on group 13), ωB97M-V is off by a mean of 13 kJ/mol (12%), and misses the marks that were set beforehand. Its changes between like molecules are 52% off, and 23 of the 27 clear ones have the right sign. The other methods' mean errors are PBE0-D3(BJ) 14% (a miss), r²SCAN-D4 17% (a miss), ωB97M(2) 27% (a miss), CCSD(T) 9.9% on 18. CCSD(T)'s leaves out 2 cases with a free Cu atom or opposed spins, withheld by a rule made after this check showed that such values can be far off.", "check_of_the_search": "Of 139 random reactions that were searched again, with 2.5 times the effort and other random starts, 0 of 263 species and 2 of 32 saddles came out over 4 kJ/mol lower. The largest fall in a barrier was 41 kJ/mol (13%). The reaction enthalpies moved by a mean of 0.1 kJ/mol (0.04%). That leaves out 1 whose repeat hadn't ended.", "products_less_reactants": {"enthalpy_at_298_K_kJ_per_mol": {"ωB97M-V": 231.1, "PBE0-D3(BJ)": 263.7, "r²SCAN-D4": 273.5, "ωB97M(2)": 254.8, "CCSD(T)": 247.6}, "agreement": "The 5 values agree on its sign. They span 42 kJ/mol, or 18% of ωB97M-V's.", "its_parts_kJ_per_mol": {"ωB97M-V electronic energy": 239.3, "spin–orbit shift": -0.2, "PBE0-D3(BJ) zero-point energy": -11.6, "heating to 298 K": 3.6}, "PBE0-D3(BJ)_entropy_at_298_K_J_per_mol_K": 169, "ωB97M-V_Gibbs_energy_at_1_bar_kJ_per_mol": {"298 K": 181, "500 K": 145, "700 K": 110}, "D3(BJ)_dispersion's_part_of_PBE0's_value_kJ_per_mol": 7.5}, "the_broken_bond_in_PBE0-D3(BJ)": {"ligand": "CO", "distances_Å": {"Mo–C": 1.895}, "bond_order": 1.38, "relaxed_force_constant_N_per_m": 355, "ligand's_intrinsic_charge_e": -0.08, "ligand's_Bader_charge_e": -0.35, "electronic_energy_to_part_the_unrelaxed_fragments_kJ_per_mol": 286, "their_relaxation_afterwards_kJ_per_mol": {"the rest": -10, "the ligand": -5}}, "ceilings_on_the_rate": {"method": "A rough ceiling, as no path was searched: the equilibrium constant, times the rate at which the two products would rejoin if every collision of hard spheres 5 Å across did so, and at most kT/h. A barrier to rejoining, a change of spin or the need to line up makes the real rate lower, perhaps by powers of ten. It's the forward rate alone, in the high-pressure limit, so a small molecule at a reactor's pressure can be far slower, and a surface far faster. The rates aren't checked against measurements, and an error of 10 kJ/mol changes one 8-fold at 300 °C. The methods share their entropies, whose error can be tenfold too, and isn't in the spread.", "200 °C": {"log10_of_the_rate_per_s": {"ωB97M-V": -6.7, "PBE0-D3(BJ)": -10.3, "r²SCAN-D4": -11.3, "ωB97M(2)": -9.3, "CCSD(T)": -8.5}, "spread_across_methods_in_powers_of_ten": 4.7, "in_ωB97M-V": {"set_by": "the products' parting", "ΔH_kJ_per_mol": 231, "log10_of_the_prefactor_of_exp(−ΔH/RT)_per_s": 18.8}}, "300 °C": {"log10_of_the_rate_per_s": {"ωB97M-V": -2.2, "PBE0-D3(BJ)": -5.2, "r²SCAN-D4": -6.1, "ωB97M(2)": -4.4, "CCSD(T)": -3.7}, "spread_across_methods_in_powers_of_ten": 3.9, "in_ωB97M-V": {"set_by": "the products' parting", "ΔH_kJ_per_mol": 230, "log10_of_the_prefactor_of_exp(−ΔH/RT)_per_s": 18.7}}, "400 °C": {"log10_of_the_rate_per_s": {"ωB97M-V": 0.9, "PBE0-D3(BJ)": -1.6, "r²SCAN-D4": -2.4, "ωB97M(2)": -0.9, "CCSD(T)": -0.4}, "spread_across_methods_in_powers_of_ten": 3.3, "in_ωB97M-V": {"set_by": "the products' parting", "ΔH_kJ_per_mol": 229, "log10_of_the_prefactor_of_exp(−ΔH/RT)_per_s": 18.7}}}, "species": [{"species": "Mo(CO)3", "name": "tricarbonylmolybdenum", "formula": "C3MoO3", "spin": "singlet", "spins_tried": ["singlet", "triplet", "quintet"], "starts_relaxed": {"by the learned potential": 42, "by DFT, until clearly higher": 17}, "in_PBE0-D3(BJ)": {"bonds_to_the_centre": [{"ligand": "CO", "count": 3, "distances_Å": {"Mo–C": 1.895}, "bond_order": 1.38, "relaxed_force_constant_N_per_m": 355, "ligand's_intrinsic_charge_e": -0.08}], "angles_degrees": {"C–Mo–C": [86]}, "centre's_charge_e": {"intrinsic": 0.23, "Bader": 1.05}, "dipole_moment_D": 6.35, "highest_filled_level_eV": -6.49, "orbital_gap_eV": 4.13, "zero_point_energy_kJ_per_mol": 66.9, "entropy_at_298_K_J_per_mol_K": 348, "strongest_harmonic_infrared_bands_[cm⁻¹,km/mol]": [[107, 3], [434, 11], [516, 36], [1985, 2581], [2091, 407]], "atoms_Å": "Mo 0.000 0.000 0.000; C -0.171 1.310 -1.358; O -0.238 2.114 -2.182; C 1.141 1.243 0.862; O 1.852 2.007 1.352; C 1.549 -0.564 -0.934; O 2.502 -0.870 -1.507"}}, {"species": "Mo(CO)2", "name": "dicarbonylmolybdenum", "formula": "C2MoO2", "spin": "triplet", "⟨S²⟩_in_ωB97M-V": 2.01, "spins_tried": ["singlet", "triplet", "quintet"], "electronic_energies_of_other_low_spins_over_this_one_kJ_per_mol": {"broken-symmetry singlet (a mixture of spins, with ⟨S²⟩ = 0.55 in ωB97M-V)": {"ωB97M-V": 12.6, "PBE0-D3(BJ)": 14.8, "r²SCAN-D4": 9.6, "ωB97M(2)": 11.9}, "quintet": {"ωB97M-V": 37.7, "PBE0-D3(BJ)": 38.7, "r²SCAN-D4": 41.1, "ωB97M(2)": 49.4}}, "starts_relaxed": {"by the learned potential": 54, "by DFT, until clearly higher": 16}, "in_PBE0-D3(BJ)": {"bonds_to_the_centre": [{"ligand": "CO", "count": 2, "distances_Å": {"Mo–C": 1.894}, "bond_order": 1.42, "relaxed_force_constant_N_per_m": 332, "ligand's_intrinsic_charge_e": -0.1}], "angles_degrees": {"C–Mo–C": [76]}, "centre's_charge_e": {"intrinsic": 0.2, "Bader": 0.77}, "centre's_intrinsic_spin_population": 2.07, "dipole_moment_D": 5.98, "highest_filled_level_eV": -5.56, "orbital_gap_eV": 3.01, "zero_point_energy_kJ_per_mol": 42.0, "entropy_at_298_K_J_per_mol_K": 319, "strongest_harmonic_infrared_bands_[cm⁻¹,km/mol]": [[421, 10], [492, 42], [544, 4], [1916, 1352], [2047, 727]], "atoms_Å": "Mo 0.000 0.000 0.000; C -1.301 -0.026 1.375; O -2.122 0.024 2.189; C -1.001 1.585 -0.269; O -1.655 2.533 -0.372"}}, {"species": "CO", "name": "carbon monoxide", "formula": "CO", "smiles": "[C-]#[O+]", "spin": "singlet"}], "run_times": ["search over shapes, conformers and spins, with the learned potential OrbMol-v2, 3 runs (2 to 7 atoms): 11 to 52 s each on 4 vCPUs (AMD EPYC, Intel Xeon).", "PBE0-D3(BJ) relaxations and vibrations, in the DFT code, 3 runs (2 to 7 atoms): 6 to 3,404 s each on 4 vCPUs (AMD EPYC).", "single points in four functionals, with PBE0's charges and bond orders, in the DFT code, 5 runs (2 to 7 atoms): 9 to 274 s each on 4 vCPUs (AMD EPYC).", "PBE0 single points without and with spin–orbit coupling, in the DFT code, 3 runs (2 to 7 atoms): 3 to 37 s each on 4 vCPUs (AMD EPYC).", "CCSD(T) in a triple-zeta basis, and MP2 in a quadruple-zeta one, in the DFT code (7 atoms): 45 s on 16 vCPUs (AMD EPYC).", "CCSD(T) in a triple-zeta basis, and MP2 in a quadruple-zeta one, in the DFT code (5 atoms): 227 s on 8 vCPUs (AMD EPYC).", "CCSD(T) in a triple-zeta basis, and MP2 in a quadruple-zeta one, in the DFT code (2 atoms): 3 s on 4 vCPUs (AMD EPYC).", "PBE0-D3(BJ) single points of the two unrelaxed fragments, in the DFT code (5 atoms): 10 s on 4 vCPUs (AMD EPYC)."]}